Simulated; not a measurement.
{"formula": "CoPd3", "space_group": "P6_3/mmc", "property": "electric field gradients and quadrupole couplings", "method": {"name": "r²SCAN", "program": "our DFT code", "known_error": "These runs use our DFT code's usual PAW data, as the ground state did."}, "notes": ["The gradients are for atoms at rest. Vzz is the tensor's principal value of largest size. A coupling is the size of eQVzz/h, for the isotope's tabulated quadrupole moment Q (Stone, IAEA, INDC(NDS)-0833, 2021).", "The remaining notes are on the crystal's structure and ground state.", "r²SCAN puts the magnetic metals Cr, Fe and Co too low in energy beside many of their compounds, so one that has been made can seem unstable, most of all where that element is among its competing phases.", "r²SCAN can give a metal moments that are too large, or that the real one lacks, and can choose the wrong order."], "caution": "Some of these results are doubtful; see the notes after them.", "values": {"sites": {"Co": {"Vzz_1e21_V_per_m2": 0.56, "asymmetry": 0.59, "Vzz_axis": "at right angles to c (towards a neighbouring Pd)", "isotope": "59Co", "quadrupole_coupling_size_MHz": 5.69, "highest_NQR_line_MHz": 1.18}, "Pd": {"Vzz_1e21_V_per_m2": 1.16, "asymmetry": 0.77, "isotope": "105Pd", "quadrupole_coupling_size_MHz": 18.6, "highest_NQR_line_MHz": 5.1}}}, "structure": {"cell": {"a": 5.449, "c": 4.433}, "sites": [["Co", "2c", "1/3", "2/3", 0.25], ["Pd", "6h", 0.8307, 0.6614, 0.25]], "relaxed_in": "r²SCAN", "starting_structure": "a calculated one from the Materials Project"}, "ground_state": {"method": "r²SCAN", "program": "our DFT code", "energy_above_hull_meV_per_atom": 47, "magnetic_order": "ferromagnetic"}, "notes_on_the_results": {"notes": ["The gradient at Pd is what is left of large parts that cancel. In our repeats of gradients over 0.3 × 10²¹ V/m² that passed our other checks, our DFT code's and VASP's sizes differed by over a quarter at 3 of 36 sites of Pd.", "At Pd, a coarser mesh of k-points may change the gradient by up to a quarter, or by 0.04 × 10²¹ V/m² where it is small.", "The gradients are those of the magnetic state, whose order, uneven filling of the orbitals or slight distortion can give a site a gradient or an asymmetry that the structure's symmetry forbids. Where it makes a site's atoms differ, the largest is given. Vzz runs from +0.90 to +1.16 at Pd. An NQR line leaves out the hyperfine field of that order, which would split it.", "The remaining notes are on the crystal's structure and ground state.", "Another structure of this formula, one from Alexandria in space group P4/mmm, lies 42 meV per atom below the crystal.", "A distortion to a lower symmetry strains the crystal by up to 0.8% and shifts atoms by up to 0.03 Å, which is averaged out in the structure that is given."]}, "run_times": {"this_property": ["Our DFT code, r²SCAN single point with electric field gradients (16 atoms, 810 k-points, spin-polarised): 2.3 min on 16 vCPUs (Intel Xeon).", "Our DFT code, r²SCAN single point with electric field gradients on a coarser k-mesh as a check (16 atoms, 392 k-points, spin-polarised): 88 s on 16 vCPUs (Intel Xeon).", "Together these used 60 vCPU-minutes."]}}